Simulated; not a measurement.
{"formula": "SrAl2O4", "space_group": "P6_3", "property": "surface energy and band edges", "of": {"face": "(1 0 -1 0)", "termination": "2 O, with O at 0.27 Å beneath it as cut"}, "method": {"name": "r²SCAN on a slab, with HSE06 for the band edges that are marked so", "program": "dft", "known_error": "In our tests on ten faces, ionisation energies were on average 0.4 eV off in HSE06 and 0.8 in r²SCAN, and up to 1.1 and 1.7 too low (MgO), and seven faces' affinities 0.3 and 0.4 eV off on average, and up to 0.9 and 1.2; the surface energy is untested."}, "notes": ["The band edges are the crystal's own, and leave out the face's states in the gap.", "The slab is bare and stoichiometric. A learned potential (PET-OMat) chose its cut and starting positions, from which r²SCAN relaxed it, with its middle held. A reconstruction may have been missed.", "The remaining notes are on the crystal's structure and ground state.", "A real form can lie above another if it is made at high pressure or temperature. DFT can also misrank two forms, as r²SCAN puts rutile above anatase, and hcp Co above bcc.", "The gap in r²SCAN is typically 20 to 30% too narrow, by our tests."], "caution": "The crystal's structure or ground state is in some doubt; see the notes after the results.", "structure": {"cell": {"a": 8.905, "c": 8.401}, "sites": [["Sr", "2a", 0, 0, 0], ["Sr", "2b", "1/3", "2/3", 0.0163], ["Sr", "2b", "1/3", "2/3", 0.478], ["Al", "6c", 0.016, 0.3391, 0.3122], ["Al", "6c", 0.0201, 0.3364, 0.7045], ["O", "6c", 0.0935, 0.5514, 0.2397], ["O", "6c", 0.0948, 0.3677, 0.5079], ["O", "6c", 0.1113, 0.231, 0.2202], ["O", "6c", 0.2081, 0.418, 0.8214]], "relaxed_in": "r²SCAN", "starting_structure": "a calculated one from the Materials Project", "slab": {"atoms": 126, "thickness_A": 23.1, "surface_cell": {"a": 8.4, "b": 8.9, "gamma": 90.0}}}, "values": {"surface_energy_J_per_m2": 1.56, "ionisation_energy_eV": 6.47, "electron_affinity_eV": 1.67, "ionisation_energy_hse06_eV": 7.24, "electron_affinity_hse06_eV": 1.41, "gap_at_face_eV": 3.26, "filled_surface_states_above_valence_top_eV": 1.09, "empty_surface_states_below_conduction_bottom_eV": 0.46, "tensile_surface_stress_averaged_over_directions_N_per_m": -1.1, "outer_atoms_move_out_from_slab_middle_A": {"O": -0.29}}, "ground_state": {"method": "r²SCAN", "program": "dft", "energy_above_hull_meV_per_atom": 7, "magnetic_order": "none"}, "notes_on_the_results": {"notes": ["The cut breaks 5.3 Al–O (1.77 Å) and 5.3 Sr–O (2.45 to 2.52 Å) bonds per nm², for the two new faces together.", "The remaining notes are on the crystal's structure and ground state.", "The crystal lies 7 meV per atom above another structure of this formula, a measured one (COD 2002284) in space group P2_1."]}, "run_times": {"this_property": ["The learned potential PET-OMat, first guess at the structure, which DFT may not use (42 atoms): 8 s on 4 vCPUs (Intel Xeon).", "The learned potential PET-OMat, screening and relaxations of candidate slabs, 5 runs: from 3.1 min (at most 128 atoms, 1 face) to 9.3 min (at most 200 atoms, 5 faces) on 16 vCPUs, summing to 29 min.", "r²SCAN single point, 14 runs: from 19 s (84 atoms, 4 k-points, cell with vacuum) to 7.6 min (126 atoms, 35 k-points, cell with vacuum) on 16 vCPUs (AMD EPYC), summing to 28 min.", "r²SCAN single point, 4 runs (42 atoms): from 18 s (3×3×3 k-mesh) to 57 s (30 k-points) on 4 vCPUs (AMD EPYC), summing to 2.3 min.", "r²SCAN relaxation in a fixed cell, 4 runs (4 k-points, cell with vacuum): from 40 s (84 atoms, 8 steps) to 3.6 min (210 atoms, 8 steps) on 16 vCPUs (AMD EPYC), summing to 6.7 min.", "r²SCAN single point with band energies, 2 runs (cell with vacuum): 2.4 min (126 atoms, 9 k-points, bands at 16 k-points) and 7.2 min (210 atoms, 6 k-points, bands at 17 k-points) on 16 vCPUs (AMD EPYC).", "r²SCAN single point with band energies (42 atoms, 3×3×3 k-mesh, bands at 1 k-point): 18 s on 4 vCPUs (AMD EPYC).", "HSE06 single point (42 atoms, 3×3×3 k-mesh): 42 s on 16 vCPUs (AMD EPYC).", "HSE06 single point (84 atoms, 4 k-points, cell with vacuum): 33 min on 16 vCPUs (AMD EPYC).", "Together these used 29 vCPU-hours.", "These runs were for 5 cuts of its faces together."]}}